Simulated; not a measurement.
{"material": "In(101) on CeO₂(111) (fluorite structure)", "family": "metal films on oxides and halides", "design": {"metal": "In(101)", "substrate": "CeO2(111)"}, "interface": "In(101) on CeO₂(111) (fluorite structure)", "metal_structure": "body-centred tetragonal", "model": "A clean film on a clean face, at 0 K. It is strained to a common cell with at least six of its atoms to a layer, and never to a smaller one or a multiple of that, even where the two lattices match, so it usually meets the face at many different sites. The work of adhesion is the work to part them, or twice the metal's surface energy if that is less. The contact angle follows from it by the Young–Dupré equation.", "method": "r²SCAN+rVV10 with PAW at 450 eV, in the DFT code. The learned potential PET-MAD searched for the face's reconstruction and the film's placing, and DFT relaxed the lowest that it found, with the ceramic's lower half held and the film's outer layers rigid. There is no dipole correction. Each material's crystal and surface energy, and an insulator's band edges, were calculated once beforehand, and aren't among this design's timed runs.", "check_against_measurements": {"summary": "The work of adhesion was compared with published wetting, mostly read at second hand (Harding 1970, Ogino 1973, Li 1992, Gladkikh 2015, and others). Nearly all is of liquid drops, whose works were divided by 0.78, the median ratio of the liquids' measured tensions to the calculated surface energies. On 46 pairs, changes were 0.73 J/m² off, against 0.84 for predicting none, but changes of substrate alone were no better than predicting none, and Fe, Co and Ni on silica came out about 1 J/m² too low. So the least change is supported only for a change of metal. A single contact angle, fitted to all pairs, does better, at 0.60. Pairs that reacted in the laboratory were left out, though some are allowed here, such as Ti on MgO. The angle was not scored, and the height and the barrier are unchecked. Three pairs that were found later, on Y₂O₃ and BaTiO₃, were missed by 0.4 to 0.6 J/m², and leave those figures nearly as they are. Only 16 of the listed crystals were compared, so the rest are unchecked, as are films of Sb, Bi and compounds.", "properties": {"work of adhesion": {"bar": "missed, with an error in a change of 0.73 J/m² where at most 0.45 was allowed, and 73% of signs right where 80% were needed", "least_change_taken_as_resolved": "0.8 J/m²"}}, "failed": {"a work of adhesion's change between two substrates": "an error in a change of 0.68 J/m², against a bar of 0.45 and 0.60 for predicting no change"}}, "warnings": ["A barrier below about 1 eV may be no barrier at all, since r²SCAN's Fermi level stops near its own conduction edge, which lies up to 0.8 eV below HSE06's.", "There is no Hubbard U, and no spin unless the metal is a magnet, so electrons that pass to the oxide's cations are poorly described."], "caution": "Some of these results are doubtful; see the notes after them.", "work_of_adhesion_J_per_m2": 0.92, "work_to_part_J_per_m2": 0.92, "work_to_part_before_sides_relax_J_per_m2": 1.44, "work_to_part_by_PET_MAD_J_per_m2": 0.82, "contact_angle_degrees": 39, "metal_surface_energy_J_per_m2": 0.52, "ceramic_surface_energy_mean_of_both_faces_J_per_m2": 1.06, "first_layer_above_highest_ceramic_atom_angstrom": 2.37, "first_layer_to_nearest_ceramic_atom": {"In–O": {"least_angstrom": 2.22, "mean_angstrom": 2.59}, "In–Ce": {"least_angstrom": 3.56, "mean_angstrom": 3.81}}, "area_angstrom2": 89.1, "film_principal_strains": [0.0472, -0.005], "angle_as_laid_between_film_shortest_in_plane_bond_and_face_shortest_repeat_degrees": 19.1, "k_mesh": [3, 3, 1], "electron_barrier_with_HSE06_edges_eV": 0.81, "ceramic_HSE06_gap_on_its_mesh_eV": 3.7, "barrier_range_over_the_middle_atoms_eV": 0.4, "barrier_definition": "The bulk's HSE06 conduction edge, lined up on the electrostatic potential at the slab's middle atoms, less the slab's r²SCAN+rVV10 Fermi level. The range is the span of those atoms' line-ups. That span is between single sites of a thin, relaxed slab, and isn't the mean's error. In 101 test designs the innermost atoms alone moved the mean by at most about 0.25 eV.", "bulk_HSE06_and_r2SCAN_edges_seconds_on_16_CPUs": 5, "structure_relaxed_by_PET_MAD": {"cell_angstrom": [[-1.917, 9.959, 0.0], [-7.666, -6.639, 0.0], [0.0, 0.0, 29.694]], "elements": ["O", "O", "O", "O", "O", "O", "O", "Ce", "Ce", "Ce", "Ce", "Ce", "Ce", "Ce", "O", "O", "O", "O", "O", "O", "O", "O", "O", "O", "O", "O", "O", "O", "Ce", "Ce", "Ce", "Ce", "Ce", "Ce", "Ce", "O", "O", "O", "O", "O", "O", "O", "O", "O", "O", "O", "O", "O", "O", "Ce", "Ce", "Ce", "Ce", "Ce", "Ce", "Ce", "O", "O", "O", "O", "O", "O", "O", "In", "In", "In", "In", "In", "In", "In", "In", "In", "In", "In", "In", "In", "In", "In", "In", "In", "In", "In", "In", "In", "In", "In", "In", "In", "In", "In", "In", "In", "In", "In", "In", "In", "In", "In", "In"], "positions_angstrom": [[-3.835, 2.213, 5.5], [-1.918, 5.532, 5.5], [-7.668, 2.213, 5.5], [-1.918, -1.107, 5.5], [-7.668, -4.427, 5.5], [-5.751, -1.107, 5.5], [-5.751, 5.532, 5.5], [-5.751, 1.107, 6.263], [-3.835, 4.426, 6.263], [-1.918, 7.746, 6.263], [-3.835, -2.213, 6.263], [-1.918, 1.107, 6.263], [-7.668, -2.213, 6.263], [-7.668, 4.426, 6.263], [-7.668, -0.0, 7.05], [-5.751, 3.319, 7.05], [-3.834, 6.639, 7.05], [-5.751, -3.32, 7.05], [-3.834, -0.0, 7.05], [-1.918, 3.319, 7.05], [-0.001, -0.0, 7.05], [-5.751, 1.106, 8.576], [-3.834, 4.426, 8.576], [-1.918, 7.745, 8.576], [-3.834, -2.214, 8.576], [-1.918, 1.106, 8.576], [-7.668, -2.214, 8.576], [-7.668, 4.426, 8.576], [-7.666, 0.0, 9.373], [-5.75, 3.32, 9.373], [-3.833, 6.639, 9.373], [-5.75, -3.32, 9.373], [-3.833, 0.0, 9.373], [-1.917, 3.32, 9.373], [0.0, 0.0, 9.373], [-3.831, 2.205, 10.22], [-1.907, 5.538, 10.218], [-7.676, 2.21, 10.241], [-1.913, -1.095, 10.242], [-7.656, -4.434, 10.241], [-5.748, -1.106, 10.25], [-5.756, 5.536, 10.22], [-7.652, 0.002, 11.829], [-5.756, 3.314, 11.778], [-3.833, 6.646, 11.778], [-5.758, -3.308, 11.828], [-3.841, -0.012, 11.829], [-1.91, 3.318, 11.777], [0.001, 0.001, 11.84], [-3.834, 2.216, 12.492], [-1.917, 5.534, 12.493], [-7.668, 2.215, 12.546], [-1.915, -1.103, 12.544], [-7.665, -4.426, 12.544], [-5.751, -1.104, 12.578], [-5.75, 5.533, 12.493], [-5.736, 1.158, 13.53], [-3.834, 4.427, 13.446], [-1.953, 7.712, 13.51], [-3.799, -2.247, 13.523], [-1.93, 1.156, 13.506], [-7.715, -2.222, 13.526], [-7.618, 4.415, 13.51], [-10.14, 7.643, 15.687], [-11.862, 4.94, 15.662], [-9.58, 3.316, 16.603], [-15.339, 2.206, 16.748], [-13.058, 0.676, 15.684], [-11.766, 10.489, 15.66], [-14.709, -2.131, 15.662], [-13.417, 7.748, 15.671], [-15.124, 4.953, 15.696], [-15.957, 0.217, 18.931], [-10.931, 4.866, 18.892], [-15.206, -2.942, 18.884], [-13.266, 2.564, 18.918], [-10.226, 1.344, 18.889], [-16.672, 3.776, 18.936], [-12.711, -0.804, 18.8], [-11.47, 8.091, 18.807], [-14.033, 5.884, 18.81], [-17.247, 1.831, 21.495], [-12.136, 6.258, 21.495], [-16.608, -1.488, 21.495], [-14.692, 4.045, 21.495], [-11.497, 2.938, 21.495], [-17.886, 5.151, 21.495], [-14.053, 0.725, 21.495], [-12.775, 9.577, 21.495], [-15.33, 7.364, 21.495], [-10.095, 6.483, 24.194], [-12.651, 4.27, 24.194], [-9.456, 3.164, 24.194], [-15.206, 2.057, 24.194], [-12.012, 0.95, 24.194], [-10.734, 9.803, 24.194], [-14.568, -1.263, 24.194], [-13.29, 7.59, 24.194], [-15.845, 5.377, 24.194]]}, "structure_relaxed_by_DFT": {"cell_angstrom": [[-1.917, 9.959, 0.0], [-7.666, -6.639, 0.0], [0.0, 0.0, 29.694]], "elements": ["O", "O", "O", "O", "O", "O", "O", "Ce", "Ce", "Ce", "Ce", "Ce", "Ce", "Ce", "O", "O", "O", "O", "O", "O", "O", "O", "O", "O", "O", "O", "O", "O", "Ce", "Ce", "Ce", "Ce", "Ce", "Ce", "Ce", "O", "O", "O", "O", "O", "O", "O", "O", "O", "O", "O", "O", "O", "O", "Ce", "Ce", "Ce", "Ce", "Ce", "Ce", "Ce", "O", "O", "O", "O", "O", "O", "O", "In", "In", "In", "In", "In", "In", "In", "In", "In", "In", "In", "In", "In", "In", "In", "In", "In", "In", "In", "In", "In", "In", "In", "In", "In", "In", "In", "In", "In", "In", "In", "In", "In", "In", "In", "In"], "positions_angstrom": [[-3.835, 2.213, 5.5], [-1.918, 5.532, 5.5], [-7.668, 2.213, 5.5], [-1.918, -1.107, 5.5], [-7.668, -4.427, 5.5], [-5.751, -1.107, 5.5], [-5.751, 5.532, 5.5], [-5.751, 1.107, 6.263], [-3.835, 4.426, 6.263], [-1.918, 7.746, 6.263], [-3.835, -2.213, 6.263], [-1.918, 1.107, 6.263], [-7.668, -2.213, 6.263], [-7.668, 4.426, 6.263], [-7.668, -0.0, 7.05], [-5.751, 3.319, 7.05], [-3.834, 6.639, 7.05], [-5.751, -3.32, 7.05], [-3.834, -0.0, 7.05], [-1.918, 3.319, 7.05], [-0.001, -0.0, 7.05], [-5.751, 1.106, 8.576], [-3.834, 4.426, 8.576], [-1.918, 7.745, 8.576], [-3.834, -2.214, 8.576], [-1.918, 1.106, 8.576], [-7.668, -2.214, 8.576], [-7.668, 4.426, 8.576], [-7.666, 0.0, 9.373], [-5.75, 3.32, 9.373], [-3.833, 6.639, 9.373], [-5.75, -3.32, 9.373], [-3.833, 0.0, 9.373], [-1.917, 3.32, 9.373], [0.0, 0.0, 9.373], [-3.833, 2.208, 10.204], [-1.915, 5.534, 10.204], [-7.678, 2.208, 10.22], [-1.915, -1.097, 10.22], [-7.659, -4.435, 10.221], [-5.751, -1.108, 10.228], [-5.754, 5.532, 10.204], [-7.658, -0.002, 11.789], [-5.76, 3.31, 11.757], [-3.837, 6.649, 11.757], [-5.755, -3.314, 11.79], [-3.838, -0.01, 11.79], [-1.907, 3.314, 11.757], [-0.001, -0.002, 11.804], [-3.834, 2.213, 12.452], [-1.92, 5.53, 12.451], [-7.672, 2.207, 12.494], [-1.919, -1.103, 12.494], [-7.662, -4.431, 12.494], [-5.751, -1.109, 12.519], [-5.749, 5.529, 12.452], [-5.74, 1.123, 13.47], [-3.835, 4.424, 13.386], [-1.932, 7.717, 13.455], [-3.82, -2.235, 13.473], [-1.932, 1.131, 13.453], [-7.691, -2.217, 13.47], [-7.637, 4.422, 13.455], [-10.154, 7.676, 15.625], [-11.843, 4.966, 15.594], [-9.584, 3.312, 16.578], [-15.33, 2.203, 16.714], [-13.073, 0.642, 15.627], [-11.797, 10.491, 15.593], [-14.686, -2.202, 15.593], [-13.416, 7.743, 15.612], [-15.106, 4.943, 15.626], [-16.074, 0.262, 18.919], [-10.999, 4.813, 18.864], [-15.238, -2.844, 18.864], [-13.246, 2.495, 18.905], [-10.154, 1.324, 18.864], [-16.618, 3.844, 18.913], [-12.703, -0.775, 18.781], [-11.506, 8.066, 18.79], [-14.063, 5.934, 18.791], [-17.241, 1.828, 21.514], [-12.13, 6.254, 21.514], [-16.602, -1.492, 21.514], [-14.686, 4.041, 21.514], [-11.491, 2.935, 21.514], [-17.88, 5.148, 21.514], [-14.047, 0.722, 21.514], [-12.769, 9.574, 21.514], [-15.324, 7.361, 21.514], [-10.089, 6.48, 24.214], [-12.645, 4.267, 24.214], [-9.45, 3.16, 24.214], [-15.2, 2.054, 24.214], [-12.006, 0.947, 24.214], [-10.728, 9.8, 24.214], [-14.561, -1.266, 24.214], [-13.284, 7.586, 24.214], [-15.839, 5.373, 24.214]]}, "notes_on_the_results": {"warnings": ["The first layer's atoms have moved sideways against one another by 0.9 Å in rms, so that layer has turned or rearranged under the rest of the film, and the results are for that structure. In PET-MAD this placing takes 0.82 J/m² to part, against a median of 0.80 for all 16.", "The ceramic's highest atom, from which the height is taken, is one O that stands 0.23 Å higher than the top of the bare face. It needn't have risen alone."]}, "run_times": ["search of a film's placings with PET-MAD (99 atoms): 64 s on 16 vCPUs (Intel Xeon).", "r²SCAN+rVV10 relaxation of a slab, 3 runs (63 to 99 atoms): 183 to 1,374 s each on 16 vCPUs (AMD EPYC).", "r²SCAN+rVV10 relaxation of a slab, 2 runs (36 atoms): 37 to 448 s each on 16 vCPUs (AMD EPYC, Intel Xeon).", "r²SCAN+rVV10 levels of a slab (99 atoms): 564 s on 16 vCPUs (AMD EPYC)."]}